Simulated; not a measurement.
{"formula": "Mg3Sb2", "space_group": "Ia-3", "property": "electric field gradients and quadrupole couplings", "method": {"name": "r²SCAN+rVV10", "program": "dft", "known_error": "In our tests on 74 crystals, 83 quadrupole couplings of various elements lay typically 10% from the measured ones, and within 25% four times in five, though small ones can be far off."}, "notes": ["The gradients are for atoms at rest. Vzz is the tensor's principal value of largest size. A coupling is the size of eQVzz/h, for the isotope's tabulated quadrupole moment Q (Stone, IAEA, INDC(NDS)-0833, 2021). A site's number counts its element's sites in the structure's order.", "Spin–orbit coupling is left out, which can move the gradients at and beside Sb. In our tests it moved some heavy elements' by next to nothing, and Bi's in Bi₂Se₃ by over half.", "The remaining notes are on the crystal's structure and ground state.", "The gap in r²SCAN+rVV10 is typically 20 to 30% too narrow, by our tests.", "With spin–orbit coupling a gap in r²SCAN+rVV10 is usually too narrow, so it needn't be nearer the real one than the gap without."], "caution": "Some of these results are doubtful; see the notes after them.", "values": {"sites": {"Mg": {"Vzz_1e21_V_per_m2": -0.7, "asymmetry": 0.97, "isotope": "25Mg", "quadrupole_coupling_size_MHz": 3.36, "highest_NQR_line_MHz": 0.892}, "Sb1": {"Vzz_1e21_V_per_m2": -4.21, "asymmetry": 0.0, "Vzz_axis": "along ⟨111⟩", "isotope": "121Sb", "quadrupole_coupling_size_MHz": 55.3, "highest_NQR_line_MHz": 16.6}, "Sb2": {"Vzz_1e21_V_per_m2": 1.52, "asymmetry": 0.04, "Vzz_axis": "at 42° to its shortest bond (to Mg)", "isotope": "121Sb", "quadrupole_coupling_size_MHz": 20.0, "highest_NQR_line_MHz": 5.99}}}, "structure": {"cell": {"a": 13.268}, "sites": [["Mg", "48e", 0.1099, 0.1334, 0.6279], ["Sb", "8a", 0, 0, 0], ["Sb", "24d", 0.2662, 0, 0.25]], "relaxed_in": "r²SCAN+rVV10", "starting_structure": "a calculated one from the Materials Project"}, "ground_state": {"method": "r²SCAN+rVV10", "program": "dft", "energy_above_hull_meV_per_atom": 0, "magnetic_order": "none"}, "notes_on_the_results": {"notes": ["By Löwdin's projections, Sb1's p orbital along the axis of Vzz holds 1.72 electrons, and the two across it 1.67 each on average; Sb2's p orbital along the axis of Vzz holds 1.67 electrons, and the two across it 1.67 each on average. These counts move charge from anions to cations, so they compare only between sites with like neighbours, and to about 0.03 electron. In our tests an imbalance of under 0.2 electron followed the gradient poorly.", "Where the asymmetry is near 1, Vzz's sign and axis say little.", "The remaining notes are on the crystal's structure and ground state.", "The ground state's band edges weren't searched for again with spin–orbit coupling, so its gap with that may be too wide."]}, "run_times": {"this_property": ["r²SCAN+rVV10 single point with electric field gradients (40 atoms, 32 k-points): 27 s on 16 vCPUs (Intel Xeon).", "r²SCAN+rVV10 single point (40 atoms, 32 k-points): 35 s on 16 vCPUs (Intel Xeon).", "Together these used 17 vCPU-minutes."]}}